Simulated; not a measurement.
{"formula": "Sr2TiO(PO4)2", "space_group": "Cc", "property": "point defect", "of": {"defect": "interstitial H"}, "method": {"name": "DD-RSH-CAM supercell at one k-point, with the atoms held where r²SCAN left them after a search in PBEsol, and corrected for its size", "program": "Our DFT code for the hybrid's energies, with VASP 6.6.1 for the search and the defect's orbitals, our DFT code for the band gap and the permittivities, and pydefect 0.10.1 for the correction", "known_error": "This sort of defect wasn't checked systematically, but donors' levels deeper than 0.1 eV were 0.4 eV from measured ones on average, and anion vacancies' 0.2 eV. Those checks against measurement, and any on this hybrid's levels in the notes, took its energies from VASP, and weren't repeated with our DFT code's, which are used here."}, "notes": ["Charges from +1 to −1 were calculated, in a supercell of 84 atoms whose images lie 9.8 Å apart. There, at one mean-value k-point, away from Γ, VASP relaxed eleven defect structures with PBEsol, and then, with r²SCAN, the best at each charge that the defect held. A relaxation stops, often at its first step in the second functional, once it is predicted to gain under 4 meV more in the first or 8 meV in the second, and that gain is counted. One that runs out of steps may have up to 50 meV left. The size correction (after Kumagai and Oba) uses a static permittivity of 12 to 22 by axis.", "Only its likeliest places were calculated, so a lower one may have been missed. Only the nearest neighbours are listed, so longer bonds may be left out.", "The remaining notes are on the crystal's structure and ground state.", "In a wide-gap oxide of Ti, V, Nb, Ta, Mo or W, the gap in r²SCAN is typically 0 to 15% below the measured edge of absorption, by our tests."], "caution": "Some of these results are doubtful; see the notes after them.", "values": {"host_band_gap_eV": 6.55, "stable_charges": [1, 0], "further_charges_may_be_stable": true, "transition_levels": [{"charges": "+1/0", "above_valence_band_eV": 4.28, "below_conduction_band_eV": 2.27}]}, "structure": {"cell": {"a": 7.376, "b": 15.866, "c": 6.767, "beta": 120.54}, "sites": [["Sr", "4a", -0.0018, 0.0444, -0.0021], ["Sr", "4a", 0, 0.3758, 0.5], ["Ti", "4a", 0.2342, 0.2474, 0.2357], ["P", "4a", -0.0007, 0.1626, 0.5003], ["P", "4a", -0.0006, 0.4236, 0.0001], ["O", "4a", 0.0017, 0.2075, 0.0037], ["O", "4a", 0.11, 0.1068, 0.7135], ["O", "4a", 0.1219, 0.3643, 0.214], ["O", "4a", 0.1563, 0.2224, 0.4769], ["O", "4a", 0.1628, 0.4769, 0.9858], ["O", "4a", 0.3371, 0.0233, 0.5168], ["O", "4a", 0.3433, 0.2771, 0.0221], ["O", "4a", 0.3774, 0.1349, 0.2853], ["O", "4a", 0.3889, 0.3935, 0.7876]], "relaxed_in": "r²SCAN", "starting_structure": "a calculated one from the Materials Project"}, "ground_state": {"method": "r²SCAN", "program": "our DFT code", "energy_above_hull_meV_per_atom": 0, "magnetic_order": "none"}, "notes_on_the_results": {"notes": ["VASP then ran DD-RSH-CAM on three of the defect's structures and on the perfect cell, with the atoms held. Those are the states that were stable in r²SCAN or might become so, and the hybrid hasn't tested any other charge. The valence-band top is the perfect cell's highest level, moved by r²SCAN's step from its k-point to the true top, and the gap of 6.6 eV is DD-RSH-CAM's by our DFT code. DD-RSH-CAM's share of exact exchange falls from 100% at short range to 29% at long range, which is the inverse of the crystal's electronic permittivity, and is half way between at 0.3 Å. Where a band edge is made of d levels whose shell isn't full, DD-RSH-CAM's gap can be far too wide: by 1 to 3 eV in the monoxides from MnO to NiO (Liu et al., 2020, J. Phys.: Condens. Matter 32, 015502). In our tests it is 0.7 eV too wide in TiO₂, whose shell is empty, and in LiCoO₂, whose cobalt has no moment, it is 6.5 eV where HSE06 gives 4.2. Our DFT code then ran each of VASP's DD-RSH-CAM supercells again, with its own PAW files, starting from VASP's spins, and sought no other spin. The hybrid's energies and forces, the potentials for its size corrections and the perfect cell's levels are all our DFT code's. VASP's runs give only the shapes and heights of the defect's orbitals, which decide whether a state counts, and the atoms' shares of the spin.", "As the Fermi level rises through the gap, the defect's charge goes from +1 to 0. (+1/0) lies 4.28 eV above the valence-band top and 2.27 eV below the conduction-band bottom. No negative state was found to be stable in the gap (but no starting structure put a second electron into the first one's distortion).", "Counting from the valence-band top, the study from r²SCAN's energies, in HSE06's gap of 4.5 eV, has (+1/0) at 3.45 eV. That puts (+1/0) 1.09 eV below HSE06's conduction-band bottom. That study's energy at a charge of 0 isn't plain r²SCAN's, whose self-interaction tends to spread a carrier. The trapped electron's energy is taken from its orbital, as calculated in the same structure without that carrier.", "At a charge of +1, it has 1 O at 1.00 Å. At a charge of 0, with one unpaired electron and 96% of the atoms' spin on one Ti, it has 1 O at 1.00 Å.", "At a charge of 0, DD-RSH-CAM leaves a force of 1.6 eV/Å, net of any in the perfect cell, on an atom, so that state might gain up to some tenths of an eV by relaxing. With self-interaction taken out, the study in r²SCAN traps an electron 1.09 eV from the conduction-band bottom, at a charge of 0. Methods can differ by half an eV or more on such a carrier, even on one structure."]}, "run_times": {"this_property": ["Our DFT code, r²SCAN DFPT permittivity and Born charges with their ground state (28 atoms, 36 k-points, further k-points of its own for the field's response): 57 s on 16 vCPUs (Intel Xeon).", "Our DFT code, RPA@r²SCAN dielectric matrix at one q-point with its ground state (28 atoms, 3 k-points, 1,423 empty bands, 150 eV screening cutoff): 37 s on 16 vCPUs (AMD EPYC).", "Our DFT code, DD-RSH-CAM single point (28 atoms, 20 k-points): 2.5 min on 16 vCPUs (Intel Xeon).", "Our DFT code, DD-RSH-CAM's screened stand-in single point with band energies (28 atoms, 20 k-points, bands at 1 k-point): 2.6 min on 16 vCPUs (Intel Xeon).", "Our DFT code, r²SCAN single point (28 atoms, 36 k-points): 34 s on 4 vCPUs (Intel Xeon).", "Our DFT code, r²SCAN single point (28 atoms, 120 k-points): 10 s on 16 vCPUs (AMD EPYC).", "Our DFT code, HSE06 single point with band energies (28 atoms, 20 k-points, bands at 1 k-point): 56 s on 16 vCPUs (AMD EPYC).", "Our DFT code, r²SCAN single point with band energies (28 atoms, 60 k-points, bands at 4 k-points): 17 s on 16 vCPUs (Intel Xeon).", "Our DFT code, r²SCAN DFPT Γ-point phonons, permittivity and Born charges with their ground state (28 atoms, 36 k-points, further k-points of its own for the field's response): 4.5 min on 16 vCPUs (Intel Xeon).", "pydefect, finite-size charge corrections, 22 runs: 1 to 5 s each on 4 vCPUs (AMD EPYC), summing to 64 s.", "Our DFT code, DD-RSH-CAM single point of a supercell, 4 runs (1 k-point): from 2.8 min (85 atoms) to 8.3 min (84 atoms) on 4 vCPUs (Intel Xeon), summing to 27 min.", "Its runs, timed or not, include those on the perfect crystal, and the semilocal search for the defect's structures."]}}